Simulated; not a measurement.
{"film": "amorphous In–Ga–Zn oxide (In:Ga:Zn = 5:1:3)", "defect": "an oxygen vacancy", "method": "Plane-wave PAW DFT in VASP 6.6.1, with the potentials In_d, Ga_d_GW, Zn, O and H, at 450 eV, in a periodic amorphous cell of about 72 metal atoms, made self-consistent at the one k-point (¼, ¼, ¼). Each run begins with a rough one in PBEsol, which in a charged cell gives a BRMIX warning, as it starts from neutral atoms. Every run is a single point at a structure that r²SCAN relaxed in our DFT code, in a cell that a learned potential had quenched. A defect's structure is a minimum from a search about one site. It needn't be the lowest there, nor its charge the stable one. The cell has one defect for about 100 O, and a uniform background cancels any charge. Its O are matched to the perfect film's by the least movement, which also names any vacant site, and a distance from the defect is from the nearest of that site and its H. r²SCAN and LAK are meta-GGAs, and HSE06 is a screened hybrid. A quadrupole coupling, as NMR sees it, is C_Q = eQV_zz/h, where V_zz is the largest principal value in size of the electric field gradient at the nucleus, with the atoms at rest and no spin. η is that tensor's asymmetry, from 0 to 1, and near 1 the sign of C_Q means little. Q is 2.85783 for ²H, −25.58 for ¹⁷O, 772 for ¹¹⁵In, 107 for ⁷¹Ga and 122 for ⁶⁷Zn, in mb (Pyykkö, Mol. Phys. 116, 1328, 2018), the last good to 8%. The cores are frozen, so their polarisation is left out. The atoms described are any H, any hydroxyl's O, the nearest metal to any H on metal and, where electrons are trapped, the nearby metal or pair of metals whose spheres gain most s electrons in r²SCAN. Beside an H, those must also match the metals that hold the electrons in our DFT code. If that leaves no O or no metal, the most changed one is added, which is that within 4 Å whose 1s level the defect moves most, up or down. In, Ga and Zn count as bonded to O within 2.65, 2.35 and 2.5 Å, and to H within 2.45, 2.2 and 2.25, and H to O within 1.3.", "film's_making": "The film is modelled by 6 cubic, periodic and stoichiometric cells of 168 atoms, with no surface and no hydrogen of their own. A learned potential cooled each from a melt, at 10 K/ps from 1,900 to 700 K, at no pressure. 2 more of this film's cells were dropped for beginning to crystallise. r²SCAN relaxed the cells to zero pressure, though a cube keeps a shear stress of about 1 GPa, and aged them: it put a vacancy (neutral, and +2) or a proton at each O, or a hydride beside each metal atom, relaxed, undid that and relaxed again, and kept any form that was over 0.04 eV lower with no O–O or metal–metal bond. A wider search can still find lower ones. A sputtered or ALD film isn't made so, and its structure may differ.", "known_errors": "Against PySCF's r²SCAN with all electrons in 11 small molecules, the gradients at In, Ga and Zn were on average 10 to 12% too small with the usual potentials, and 2 to 4% with semicore ones, which free the next s and p shells. With either they were about 4% too small at O, and 3% too large at H. In four cells of amorphous InGaZnO₄, semicore potentials raised In's by 10%, Ga's by 9% and Zn's by 4%. No value here is corrected for that. In five defects' cells with the usual potentials, a cutoff of 600 eV or four k-points moved an element's in r²SCAN by under 1% on average. No larger cell was tried, and no second code has repeated a film.", "lab_check": "Against seven measured couplings of Zn, Ga and O in crystalline oxides and hydroxides, r²SCAN's median miss was 20%, which misses our bar of 15%, LAK's 20% and HSE06's 18%. r²SCAN's were 20 to 26% too small at three Ga, 43% at the one Zn, and up to 17% too large at three O. With semicore potentials, which we tried afterwards, its median miss was 18%. We found none at In or H, or in a film.", "series": "Quadrupole couplings: oxygen vacancies in amorphous In–Ga–Zn oxide (In:Ga:Zn = 5:1:3)", "cell": {"name": "cell 5, site 83", "atoms_with_no_defect": "In40 Ga8 Zn24 O96", "side_Å": 12.97, "film's_density_g/cm³": 6.31}, "charge": "0", "metals_about_the_vacant_site_in_the_perfect_film": "InGaZn", "atoms_within_4_Å_of_the_defect_or_described_below,_by_their_numbers_in_this_cell,_xyz_in_Å": "the vacant site: 0.00 0.00 0.00; Ga 47: -1.21 -0.71 -0.25; Zn 48: -0.30 1.40 0.64; In 10: 2.08 -0.09 -0.50; O 126: 1.58 1.91 0.23; O 158: -1.20 -2.17 0.92; O 136: -1.10 -1.60 -1.96; O 95: 1.77 -2.22 -0.50; O 98: 1.54 0.47 -2.44; O 160: -2.93 0.02 -0.47; O 91: 2.79 -0.39 1.48; O 150: -1.53 2.84 -0.05; O 99: -0.89 1.91 2.51; Zn 69: 0.03 -0.49 -3.31; O 121: -1.12 1.27 -2.97; Zn 63: 0.45 -2.86 -1.87; In 20: 0.63 -3.27 1.06; Zn 68: 2.51 1.65 2.02; In 17: -2.72 1.89 -1.57; In 30: 0.71 2.31 -2.77; O 149: 1.07 -2.36 2.92; Zn 61: 2.08 -0.80 3.23", "about_this_form": ["In r²SCAN this form's highest filled level lies 0.3 to 0.7 eV under the conduction edge. "], "nuclei": [{"nucleus": "¹⁷O of atom 160", "is": "the most changed O within 4 Å", "neighbours_(and_how_many_O_each_metal_has)": "Ga at 1.88 Å (3 O), In at 2.05 Å (5 O), In at 2.18 Å (6 O)", "from_the_defect_Å": 2.96, "in_the_perfect_film": "Ga at 1.83 Å (4 O), In at 2.07 Å (5 O), In at 2.18 Å (6 O)", "moved_from_there_Å": 0.05, "in_the_perfect_film_in_r²SCAN": {"C_Q_MHz": 5.37, "η": 0.16}, "C_Q_MHz": {"r²SCAN": 5.02, "LAK": 4.62, "HSE06": 5.33}, "η": {"r²SCAN": 0.48, "LAK": 0.48, "HSE06": 0.48}}, {"nucleus": "⁷¹Ga of atom 47", "is": "a metal with a share of the trapped electrons", "neighbours": "O at 1.87, 1.88 and 1.93 Å; nearest metal Zn at 2.46 Å", "from_the_defect_Å": 1.42, "in_the_perfect_film": "O at 1.79, 1.83, 1.83 and 1.87 Å; nearest metal Zn at 3.07 Å", "moved_from_there_Å": 0.41, "s_electrons_gained_in_r²SCAN": 0.09, "in_the_perfect_film_in_r²SCAN": {"C_Q_MHz": 7.9, "η": 0.73}, "C_Q_MHz": {"r²SCAN": 15.9, "LAK": 16.7, "HSE06": 16.7}, "η": {"r²SCAN": 0.69, "LAK": 0.8, "HSE06": 0.74}}, {"nucleus": "⁶⁷Zn of atom 48", "is": "a metal with a share of the trapped electrons", "neighbours": "O at 2.00, 2.02 and 2.03 Å; nearest metal Ga at 2.46 Å", "from_the_defect_Å": 1.57, "in_the_perfect_film": "O at 1.88, 1.97, 1.98 and 1.99 Å; nearest metal Zn at 3.03 Å", "moved_from_there_Å": 0.35, "s_electrons_gained_in_r²SCAN": 0.06, "in_the_perfect_film_in_r²SCAN": {"C_Q_MHz": -18.6, "η": 0.25}, "C_Q_MHz": {"r²SCAN": 11.7, "LAK": 12.5, "HSE06": 12.6}, "η": {"r²SCAN": 0.59, "LAK": 0.65, "HSE06": 0.64}}], "other_atoms_within_4_Å": {"columns": "the atom (and its neighbours), its distance from the defect in Å, C_Q in MHz in the perfect film in r²SCAN, the same here in r²SCAN, LAK and HSE06, and η here in r²SCAN", "rows": ["In 10 (5 O, was 6 O) 2.15 -135 256 253 266 0.70", "O 126 (InGaZn2) 2.49 2.18 -2.32 -2.18 -2.38 0.72", "O 158 (InGaZn) 2.64 4.34 4.07 3.74 4.24 0.24", "O 136 (GaZn3) 2.76 -2.82 -3.51 -3.38 -3.51 0.56", "O 95 (In3Zn) 2.88 2.03 2.05 1.91 2.15 0.84", "O 98 (In2Zn, was In2Zn2) 2.92 4.35 4.78 4.55 4.97 0.59", "O 91 (In2Zn2) 3.18 2.94 3.13 2.92 3.27 0.41", "O 150 (In2Zn2) 3.23 -1.22 -1.59 -1.50 -1.69 0.78", "O 99 (In2Zn2) 3.28 -1.70 -1.19 -1.17 -1.28 0.16", "Zn 69 (5 O) 3.35 16.2 13.4 13.8 13.6 0.74", "O 121 (In2Zn2) 3.42 3.96 3.98 3.70 4.19 0.29", "Zn 63 (4 O) 3.45 -22.3 -20.3 -20.5 -21.2 0.62", "In 20 (6 O) 3.49 113 122 120 129 0.32", "Zn 68 (5 O) 3.63 21.8 22.4 22.8 22.6 0.63", "In 17 (6 O) 3.67 -134 -136 -136 -142 0.47", "In 30 (5 O) 3.68 331 -331 -327 -349 1.00", "O 149 (In2Zn) 3.90 4.29 4.10 3.78 4.33 0.18", "Zn 61 (4 O) 3.93 22.9 -22.3 -22.5 -23.5 0.89"]}, "run_times": ["r²SCAN ground state, with core levels and field gradients, in VASP, 2 runs (167 to 168 atoms): 714 to 848 s each on 16 vCPUs (AMD EPYC, Intel Xeon).", "LAK ground state, with core levels and field gradients, in VASP (167 atoms): 987 s on 16 vCPUs (AMD EPYC).", "HSE06 ground state, with core levels and field gradients, in VASP (167 atoms): 2,306 s on 16 vCPUs (AMD EPYC)."]}